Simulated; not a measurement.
{"formula": "AgCu3Cl4", "space_group": "I-42m", "property": "effective masses", "method": {"name": "r²SCAN without spin–orbit coupling or phonons, as the bare bands' conductivity masses, averaged over each edge's carriers at 300 K", "program": "The DFT code and BoltzTraP2 26.3.1"}, "notes": ["A carrier's mass is the harmonic mean over directions.", "The distance to the next band is the least at one k-point, among the states within 0.1 eV of the edge.", "The remaining notes are on the crystal's structure and ground state.", "r²SCAN binds monovalent Cu in halides too weakly against divalent Cu and the metal, by 0.3 to 0.5 eV for each Cu atom in our tests against measurement. So it makes the real CuCl, CuBr and CuI unstable, and halides with less Cu too stable.", "r²SCAN puts Cu's and Ag's filled d levels too high, so such a compound's gap is typically 1 to 2 eV too narrow, and can close."], "caution": "Some of these results are doubtful; see the notes after them.", "structure": {"cell": {"a": 5.546, "c": 10.852}, "sites": [["Ag", "2a", 0, 0, 0], ["Cu", "2b", 0, 0, 0.5], ["Cu", "4d", 0, 0.5, 0.25], ["Cl", "8i", 0.2289, 0.2289, 0.3649]], "relaxed_in": "r²SCAN", "starting_structure": "a calculated one from the Alexandria database"}, "values": {"electron_mass_mₑ": 0.29, "electron_density_of_states_mass_mₑ": 0.28, "effective_density_of_conduction_states_at_300_K_per_cm3": 3.7e+18, "conduction_bottom_at": "Γ", "distance_to_the_next_conduction_band_eV": 2.88, "hole_mass_mₑ": 2.1, "hole_masses_by_direction_mₑ": {"in the ab plane": 2.0, "along c": 2.3}, "hole_density_of_states_mass_mₑ": 3.9, "effective_density_of_valence_states_at_300_K_per_cm3": 2e+20, "valence_top_at": "Γ", "distance_to_the_next_valence_band_eV": 0.0}, "ground_state": {"method": "r²SCAN", "program": "dft", "energy_above_hull_meV_per_atom": 56, "magnetic_order": "none"}, "notes_on_the_results": {"notes": ["The gap of these bands, 0.76 eV, is well under HSE06's with spin–orbit coupling, 2.14, so a light band's mass is probably too light."], "on_the_method": {"known_error": "These bands' gap is far from HSE06's, which our tests don't cover, and a light band's mass can then be off by a factor of two or more."}}, "run_times": {"this_property": ["r²SCAN single point with band energies, 3 runs (8 atoms, 147 k-points): from 19 s (bands at 24 k-points) to 53 s (bands at 156 k-points) on 4 vCPUs (Intel Xeon), summing to 1.7 min.", "r²SCAN single point with band energies, 3 runs (8 atoms, 147 k-points): from 7 s (bands at 320 k-points) to 18 s (bands at 187 k-points) on 16 vCPUs, summing to 35 s.", "BoltzTraP2, band interpolation and Boltzmann transport (8 atoms, 4 bands, 393 irreducible k-points): 17 s on 4 vCPUs (AMD EPYC).", "Together these used 17 vCPU-minutes."]}}